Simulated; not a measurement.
{"formula": "NpH2Br", "space_group": "R-3m", "property": "Mössbauer parameters", "of": {"nucleus": "237Np"}, "method": {"name": "r²SCAN+rVV10", "program": "dft", "known_error": "In our tests its isomer shifts missed 6 measured ones by 6 mm/s on average, of a range of 92."}, "notes": ["The parameters are for atoms at rest. They are calculated with harder PAW data than usual. Velocities are for the γ ray of 59.54 keV. The coupling is eQVzz, for the ground level's tabulated quadrupole moment Q of +3886 mb (Stone, IAEA, INDC(NDS)-0833, 2021).", "The isomer shift is against NpAl₂, from the density at the nucleus by a straight line that is fitted to the measured shifts of 6 sites. So few sites, of which only one is in a metal, make the known error itself unsure. The one of Np(VI) was missed by 16 mm/s when it was left out of the fit. We haven't compared this nucleus's calculated couplings with measured ones.", "Spin–orbit coupling is left out, which can move the gradients at and beside Np. In our tests it moved some heavy elements' by next to nothing, and Bi's in Bi₂Se₃ by over half.", "The gradients are those of the magnetic state, whose order, uneven filling of the orbitals or slight distortion can give a site a gradient or an asymmetry that the structure's symmetry forbids.", "The remaining notes are on the crystal's structure and ground state.", "A partly filled 5f shell has several states in r²SCAN, and a calculation can end in one that is up to 0.1 eV per atom above the lowest, with another gap and another ranking of the magnetic orders.", "The ground state's moments on neptunium are the spins alone, without the orbital moments that spin–orbit coupling brings. The real moments on neptunium, and their order, may be quite different, or they may vanish.", "r²SCAN puts the filled 5f levels of neptunium too high and the empty ones too low, so the real gap may be much wider than r²SCAN's.", "With spin–orbit coupling a gap in r²SCAN+rVV10 is usually too narrow, so it needn't be nearer the real one than the gap without.", "r²SCAN+rVV10 can choose the wrong magnetic order, or give one to a crystal that really has none."], "caution": "The crystal's structure or ground state is in some doubt; see the notes after the results.", "values": {"sites": {"Np": {"isomer_shift_mm_per_s": 22, "quadrupole_coupling_mm_per_s": null}}}, "structure": {"cell": {"a": 3.871, "c": 31.203}, "sites": [["Np", "6c", 0, 0, 0.114], ["H", "6c", 0, 0, 0.1878], ["H", "6c", 0, 0, 0.4541], ["Br", "6c", 0, 0, 0.2833]], "relaxed_in": "r²SCAN+rVV10", "starting_structure": "a calculated one, made by putting other elements into a structure from the Materials Project or the Crystallography Open Database and relaxing it with the learned potential PET-OMat"}, "ground_state": {"method": "r²SCAN+rVV10", "program": "dft", "energy_above_hull_meV_per_atom": 4, "magnetic_order": "antiferromagnetic"}, "notes_on_the_results": {"notes": ["At Np the calculation gives a quadrupole coupling eQVzz of +28.00 mm/s, from Vzz = +14.3 towards a neighbouring H and η = 0.06, with Vzz in 10²¹ V/m².", "No quadrupole coupling is given as a value, since the f shell may be partly filled, and this calculation can't be relied on for which of its orbitals are filled.", "No hyperfine field is given, since at Np it usually comes mostly from the 5f electrons' orbital moment, which needs spin–orbit coupling.", "The remaining notes are on the crystal's structure and ground state.", "A distortion to a lower symmetry strains the crystal by up to 0.3% and shifts atoms by up to 0.06 Å, which is averaged out in the structure that is given."]}, "run_times": {"this_property": ["r²SCAN+rVV10 single point with electric field gradients (8 atoms, 300 k-points, spin-polarised, 800 eV cutoff): 2.1 min on 16 vCPUs (AMD EPYC)."]}}